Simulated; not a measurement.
{"formula": "Ta2Co5AlB2", "space_group": "P4/mbm", "property": "relaxed structure and formation energy", "method": {"name": "r²SCAN", "program": "dft", "known_error": "On magnetic metals in our tests, it missed measured formation enthalpies by 0.08 eV per atom and volumes by 2% on average. Its competing phases and elements may have used any of our builds. Put on one zero, their energies agreed within 0.13 meV per atom in nine of ten, but about one magnetic run in fifty ended in another state."}, "notes": ["A learned potential took the relaxation's first steps, and DFT finished it. No distortion of lower symmetry was looked for, except any that an order of spins or orbitals brings, so the crystal may be unstable against one.", "The values with spin–orbit coupling rest on a further run, with no atom moved and the spins started along c. All the others leave it out.", "The hull is built from a list of measured and predicted phases of these elements, in the same method. Most of those were relaxed by a learned potential and then loosely by DFT, which in a few left the potential's cell as it was.", "In our tests the cohesive energies of 22 transition metals missed by 0.4 eV per atom on average, and a compound carries its elements' errors in proportion.", "The states at the Fermi level are averaged over about 0.1 eV.", "A label such as Co1 counts that element's sites, in the structure's order.", "Our list of phases has no other structure of this formula, so none was compared.", "r²SCAN puts the magnetic metals Cr, Fe and Co too low in energy beside many of their compounds, so one that has been made can seem unstable, most of all where that element is among its competing phases. In our tests, the formation energies of CoSb, Co₂P, Zr₂Co, HfCo₂, FeGe, FeSi and Cr₃Si lay about 0.1 to 0.2 eV per atom above measured ones, but those of Pt's alloys with Cr or Fe (CrPt₃, FePt, FePt₃ and Fe₃Pt) lay about as far below.", "r²SCAN can give a metal moments that are too large, or that the real one lacks, and can choose the wrong order."], "structure": {"cell": {"a": 8.683, "c": 2.888}, "sites": [["Ta", "4g", 0.178, 0.678, 0], ["Co", "2c", 0, 0.5, 0.5], ["Co", "8j", 0.0664, 0.2208, 0.5], ["Al", "2a", 0, 0, 0], ["B", "4g", 0.3796, 0.8796, 0]], "relaxed_in": "r²SCAN", "before_relaxation": {"source": "a calculated one from the Alexandria database", "space_group": "P4/mbm", "cell": {"a": 8.557, "c": 3.007}, "sites": [["Ta", "4g", 0.1768, 0.6768, 0], ["Co", "2c", 0, 0.5, 0.5], ["Co", "8j", 0.068, 0.2208, 0.5], ["Al", "2a", 0, 0, 0], ["B", "4g", 0.38, 0.88, 0]]}}, "values": {"formation_energy_eV_per_atom": -0.453, "energy_above_hull_meV_per_atom": 23, "cohesive_energy_eV_per_atom": 6.01, "band_gap_eV": 0.0, "states_at_fermi_level_per_eV_per_atom": 0.5, "unenhanced_sommerfeld_coefficient_mJ_per_K2_per_mol_of_atoms": 1.17, "density_g_per_cm3": 10.76, "volume_Å3_per_atom": 10.89, "magnetic_order": "ferromagnetic", "kind_of_order_is_decided_in_this_method": true, "net_moment_μB_per_formula_unit": 4.0, "formation_energy_with_spin_orbit_eV_per_atom": -0.454, "band_gap_with_spin_orbit_eV": 0.0, "states_at_fermi_level_with_spin_orbit_per_eV_per_atom": 0.5, "dimensions_of_bonding": 3, "is_polar": false, "nearest_neighbours_Å": {"Co–B": 2.05, "Co–Al": 2.47, "Ta–B": 2.48}, "neighbours": {"Ta": "3 B (1 at 2.48 and 2 at 2.64 Å), 10 Co (2 at 2.62, 4 at 2.67 and 4 at 2.71 Å), 2 Ta at 2.89 Å and 2 Al at 3.19 Å", "Co1": "4 B at 2.07 Å, 4 Co at 2.49 Å and 4 Ta at 2.62 Å", "Co2": "2 B at 2.05 Å (90° apart), 2 Al at 2.47 Å, 2 Co at 2.49 and 2.61 Å and 4 Ta (2 at 2.67 and 2 at 2.71 Å)", "Al": "8 Co at 2.47 Å, 2 Al at 2.89 Å and 4 Ta at 3.19 Å", "B": "6 Co (4 at 2.05 and 2 at 2.07 Å) and 3 Ta (1 at 2.48 and 2 at 2.64 Å)"}, "lowest_mixture_of_other_formulas": [{"formula": "TaCoB", "space_group": "P-62m", "share_of_atoms": 0.6, "formation_energy_eV_per_atom": -0.614, "structure_is_by_analogy": true}, {"formula": "CoAl", "space_group": "Pm-3m", "share_of_atoms": 0.2, "formation_energy_eV_per_atom": -0.537, "structure_is_from": "the Materials Project"}, {"formula": "Co", "share_of_atoms": 0.2}], "energy_above_that_mixture_meV_per_atom": 23}, "notes_on_the_results": {"notes": ["The formation energy is relative to bcc Ta, ferromagnetic fcc Co (lower in r²SCAN than its usual form), fcc Al and α-rhombohedral B."]}, "run_times": {"relaxation_and_ground_state": ["The learned potential PET-OMat, first guess at the structure, which DFT may not use (20 atoms): 9 s on 4 vCPUs (AMD EPYC).", "r²SCAN single point, 4 runs (20 atoms): from 20 s (144 k-points, light settings) to 62 s (144 k-points, spin-polarised, light settings) on 4 vCPUs (Intel Xeon), summing to 2.6 min.", "r²SCAN single point, 10 runs (spin-polarised): from 9 s (20 atoms, 144 k-points, light settings) to 61 s (40 atoms, 192 k-points) on 16 vCPUs, summing to 4.3 min.", "r²SCAN relaxation, 4 runs (spin-polarised): from 20 s (20 atoms, 384 k-points, 4 steps) to 70 s (40 atoms, 90 k-points, 6 steps) on 16 vCPUs, summing to 3.3 min.", "r²SCAN single point (40 atoms, 72 k-points, spin-polarised, light settings): 87 s on 16 vCPUs (Intel Xeon).", "r²SCAN single point with band energies (20 atoms, 384 k-points, bands at 125 k-points, spin-polarised): 24 s on 16 vCPUs (AMD EPYC).", "r²SCAN single point with density of states (20 atoms, 108 k-points, 864-point k-mesh for the density of states, spin-polarised): 30 s on 16 vCPUs (Intel Xeon).", "r²SCAN+SOC single point with density of states (20 atoms, 108 k-points, 864-point k-mesh for the density of states): 70 s on 16 vCPUs (Intel Xeon).", "Together these used 3.1 vCPU-hours."]}}